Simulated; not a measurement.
{"formula": "K2Ca2BiP", "space_group": "P4mm", "property": "effective masses", "method": {"name": "r²SCAN+rVV10 without spin–orbit coupling or phonons, as the bare bands' conductivity masses, averaged over each edge's carriers at 300 K", "program": "The DFT code and BoltzTraP2 26.3.1", "known_error": "Without spin–orbit coupling, masses in compounds of Tl, Pb, Bi, Po or At can be far off, and in our tests on two lead chalcogenides were about four times the measured ones or more."}, "notes": ["A carrier's mass is the harmonic mean over directions.", "The distance to the next band is the least at one k-point, among the states within 0.1 eV of the edge.", "Spin–orbit coupling on its heavy atoms can change the masses markedly.", "Values are capped at 50 mₑ. A heavier mass is only rough, and the interpolation's noise can make it far too light.", "The remaining notes are on the crystal's structure and ground state.", "Without spin–orbit coupling, the gap in r²SCAN+rVV10 of a compound of Pb, Bi or Po can be far wider than the real one, as it is in PbTe and Bi₂Te₃.", "With spin–orbit coupling a gap in r²SCAN+rVV10 is usually too narrow, so it needn't be nearer the real one than the gap without."], "caution": "Some of these results are doubtful; see the notes after them.", "structure": {"cell": {"a": 5.155, "c": 7.962}, "sites": [["K", "1a", 0, 0, 0], ["K", "1b", 0.5, 0.5, 0.256], ["Ca", "2c", 0.5, 0, 0.6556], ["Bi", "1a", 0, 0, 0.4255], ["P", "1b", 0.5, 0.5, 0.8239]], "relaxed_in": "r²SCAN+rVV10", "starting_structure": "a calculated one from the Open Quantum Materials Database"}, "values": {"electron_mass_mₑ": 0.26, "electron_masses_by_direction_mₑ": {"in the ab plane": 0.24, "along c": 0.35}, "electron_density_of_states_mass_mₑ": 0.26, "effective_density_of_conduction_states_at_300_K_per_cm3": 3.3e+18, "conduction_bottom_at": "Γ", "distance_to_the_next_conduction_band_eV": 0.98, "hole_mass_mₑ": 1.8, "hole_masses_by_direction_mₑ": {"in the ab plane": 1.2, "along c": "over 50"}, "hole_density_of_states_mass_mₑ": 10, "effective_density_of_valence_states_at_300_K_per_cm3": 8.3e+20, "valence_top_at": "X", "distance_to_the_next_valence_band_eV": 0.0}, "ground_state": {"method": "r²SCAN+rVV10", "program": "dft", "energy_above_hull_meV_per_atom": 50, "magnetic_order": "none"}, "notes_on_the_results": {"notes": ["Holes, whose edge lies at X: 1.23 mₑ in the ab plane and 740 along c, with a harmonic mean of 1.84. Their density-of-states mass, with all bands and valleys, is 10.3 mₑ. At the edge's own wavevector, the next band lies 0.59 eV lower. Among the states within 0.1 eV of the edge, that vertical distance falls to zero.", "With spin–orbit coupling the valence top is at Z, so the holes' masses may differ from these."]}, "run_times": {"this_property": ["r²SCAN+rVV10 single point with band energies, 2 runs (6 atoms, 75 k-points): 15 s (bands at 1 k-point) and 17 s (bands at 39 k-points) on 4 vCPUs (Intel Xeon).", "r²SCAN+rVV10 single point with band energies, 5 runs (6 atoms, 75 k-points): from 4 s (bands at 187 k-points) to 15 s (bands at 320 k-points) on 16 vCPUs, summing to 41 s.", "BoltzTraP2, band interpolation and Boltzmann transport (6 atoms, 4 bands, 613 irreducible k-points): 15 s on 4 vCPUs (AMD EPYC).", "Together these used 14 vCPU-minutes."]}}